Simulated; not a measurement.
{"formula": "CsTiON", "space_group": "Pca2_1", "property": "effective masses", "method": {"name": "r²SCAN without spin–orbit coupling or phonons, as the bare bands' conductivity masses, averaged over each edge's carriers at 300 K", "program": "The DFT code and BoltzTraP2 26.3.1", "known_error": "We have no test on bands as narrow as its holes', whose masses depend strongly on the functional, and whose real carriers often hop as small polarons, while in our tests the electrons' masses of 12 semiconductors were 8% off HSE06's."}, "notes": ["A carrier's mass is the harmonic mean over directions.", "The distance to the next band is the least at one k-point, among the states within 0.1 eV of the edge.", "Values are capped at 50 mₑ. A heavier mass is only rough, and the interpolation's noise can make it far too light.", "Coordinates of k are in the reciprocal axes of the conventional cell.", "The remaining notes are on the crystal's structure and ground state.", "The gap in r²SCAN is typically 20 to 30% too narrow, by our tests."], "structure": {"cell": {"a": 6.145, "b": 8.834, "c": 5.65}, "sites": [["Cs", "4a", 0.0449, 0.1504, 0], ["Ti", "4a", 0.0959, 0.5788, 0.0151], ["O", "4a", 0.0562, 0.776, 0.9996], ["N", "4a", 0.1387, 0.5251, 0.3478]], "relaxed_in": "r²SCAN", "starting_structure": "a calculated one from the Open Quantum Materials Database"}, "values": {"electron_mass_mₑ": 1.4, "electron_masses_by_direction_mₑ": {"along c": 0.83, "along a": 1.1, "along b": "over 50"}, "electron_density_of_states_mass_mₑ": 3.9, "effective_density_of_conduction_states_at_300_K_per_cm3": 2e+20, "conduction_bottom_at": "near k = (0.25, 0, 0)", "distance_to_the_next_conduction_band_eV": 0.31, "hole_mass_mₑ": 4.4, "hole_masses_by_direction_mₑ": {"along a": 1.7, "along c": 16, "along b": "over 50"}, "hole_density_of_states_mass_mₑ": 8.4, "effective_density_of_valence_states_at_300_K_per_cm3": 6.1e+20, "valence_top_at": "Γ", "distance_to_the_next_valence_band_eV": 0.0}, "ground_state": {"method": "r²SCAN", "program": "dft", "energy_above_hull_meV_per_atom": 11, "magnetic_order": "none"}, "notes_on_the_results": {"notes": ["Electrons, whose edge lies at a point near k = (0.25, 0, 0): 0.83 mₑ along c, 1.06 along a and 240 along b, with a harmonic mean of 1.40. Their density-of-states mass, with all bands and valleys, is 3.94 mₑ. At the edge's own wavevector, the next band lies 0.67 eV higher. Among the states within 0.1 eV of the edge, that vertical distance falls to about 0.31 eV.", "Holes, whose edge lies at Γ: 1.67 mₑ along a, 16.1 along c and 57 along b, with a harmonic mean of 4.42. Their density-of-states mass, with all bands and valleys, is 8.37 mₑ. At the edge's own wavevector, the next band lies 0.24 eV lower. Among the states within 0.1 eV of the edge, that vertical distance falls to zero."]}, "run_times": {"this_property": ["r²SCAN single point with band energies, 6 runs (16 atoms, 36 k-points): from 11 s (bands at 246 k-points) to 39 s (bands at 320 k-points) on 16 vCPUs, summing to 2.1 min.", "r²SCAN single point with band energies (16 atoms, 36 k-points, bands at 2 k-points): 9 s on 4 vCPUs (AMD EPYC).", "BoltzTraP2, band interpolation and Boltzmann transport (16 atoms, 5 bands, 543 irreducible k-points): 12 s on 4 vCPUs (AMD EPYC).", "Together these used 36 vCPU-minutes."]}}